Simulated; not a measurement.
{"formula": "Cs2SrCaBr6", "space_group": "Fm-3m", "property": "orbital make-up of the electronic states", "method": {"name": "r²SCAN+rVV10, with Löwdin's projections of the states", "program": "our DFT code", "known_error": "In our tests on 61 crystals, our DFT code and VASP agreed within 0.05 eV on a centre and 1 point on a share nine times in ten, but another choice of orbitals often changes a share by 10 to 60% of itself, and typically moves a centre by 0.1 eV, or by 0.3 for an early metal's d and 0.7 for a metal's p."}, "notes": ["Our DFT code projects the states on free atoms' orbitals, made orthogonal by Löwdin's method, and our own script averages over energy, so counts and shares are approximate.", "A shell's centre is the mean energy of the middle 80% of its filled states, over all its element's atoms, and its marks are the means around their 10% and 90% points. Its count includes its share of the bonds, so a formally empty shell has one too.", "Energies are from the valence-band top, and states are counted down to −17 eV. A shell may have gaps between its marks, so its centre is a mean and needn't be a level. Weight in a distant band can pull a mark far out, and the centre too.", "The shares of the highest filled and the lowest empty state are means over any states that are degenerate with them. Those within 0.3 eV can differ, since a flatter band nearby can outweigh that state.", "The empty d shells of Sr and Ca are projected on for the shares, and not for the counts.", "The empty d shell of Cs isn't projected on, so the other atoms' shares take in part of that weight.", "The d shells of Sr and Ca are wide enough to take in part of the neighbours' states, so their weight in the filled states can be too high.", "These states are calculated without spin–orbit coupling, which would split Br 4p and Cs 5p.", "The remaining notes are on the crystal's structure and ground state.", "The gap of a halide in r²SCAN+rVV10 is typically 25 to 35% too narrow, by our tests."], "caution": "Some of these results are doubtful; see the notes after them.", "values": {"filled_shells": {"Cs 5p": {"electrons_per_atom": 6.0, "centre_eV": -6.69, "lower_mark_eV": -6.7, "upper_mark_eV": -6.7}, "Br 4p": {"electrons_per_atom": 5.8, "centre_eV": -0.97, "lower_mark_eV": -1.8, "upper_mark_eV": -0.3}}, "shares_within_0.3_eV_of_the_valence_band_top_percent": {"Br 4p": 99, "the rest": 1}, "shares_within_0.3_eV_of_the_conduction_band_bottom_percent": {"Br 4p": 2, "the rest": 98}, "shares_of_the_highest_filled_state_percent": {"Br 4p": 100}, "shares_of_the_lowest_empty_state_percent": {"the rest": 100}}, "structure": {"cell": {"a": 11.561}, "sites": [["Cs", "8c", 0.25, 0.25, 0.25], ["Sr", "4a", 0, 0, 0], ["Ca", "4b", 0.5, 0.5, 0.5], ["Br", "24e", 0.2555, 0, 0]], "relaxed_in": "r²SCAN+rVV10", "starting_structure": "a calculated one from the Alexandria database"}, "ground_state": {"method": "r²SCAN+rVV10", "program": "our DFT code", "energy_above_hull_meV_per_atom": 22, "magnetic_order": "none"}, "notes_on_the_results": {"notes": ["The highest energy at which Cs 5p holds most of the states is −6.62 eV, and the next band begins 3.95 eV above that.", "The rest of the states lies in shells that aren't named, such as most elements' outer s, or in no orbital, as between the atoms. At the conduction-band bottom it is so large that the named shells are a poor description. Most metals' empty p shells aren't projected on, so their neighbours' counts and shares take in part of that weight."]}, "run_times": {"this_property": ["Our DFT code, r²SCAN+rVV10 single point with density of states, 2 runs (10 atoms, 4×4×4 k-mesh, 9×9×9 k-mesh for the density of states): 17 to 25 s each on 16 vCPUs (Intel Xeon).", "Of these, the runs added for the analysis of the shells (methods run: r²SCAN+rVV10) used 4.5 vCPU-minutes.", "Of these, the runs added for the analysis of the band edges (methods run: r²SCAN+rVV10) used 6.7 vCPU-minutes.", "A calculation may also rest on runs that weren't added for it."]}}